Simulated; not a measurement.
{"formula": "LaNi8P2", "space_group": "C2/m", "property": "plasma frequency and Fermi velocity", "method": {"name": "r²SCAN", "program": "The DFT code and BoltzTraP2 26.3.1", "known_error": "In our tests on 28 metals, its plasma frequencies missed the measured ones by 13% in the median and were mostly too high, most of all in the magnets Fe and FeSn, at 1.7 and 2.6 times the measured."}, "notes": ["BoltzTraP2 interpolated the bands from 3042 irreducible k-points. The sums over the Fermi surface are at 300 K, without spin–orbit coupling. The plasma frequency is Drude's, unscreened. All electrons are taken to have one mean free path λ, which isn't calculated. Correlations that make electrons heavier are left out."], "values": {"plasma_frequency_eV": 3.09, "rms_fermi_velocity_1e5_m_per_s": 2.77, "resistivity_times_mean_free_path_1e-16_ohm_m2": 15.2, "lowest_plasma_frequency_eV": 2.49, "highest_plasma_frequency_eV": 3.63, "resistivity_times_mean_free_path_along_best_axis_1e-16_ohm_m2": 11.8, "resistivity_times_mean_free_path_along_worst_axis_1e-16_ohm_m2": 21.0}, "structure": {"cell": {"a": 10.921, "b": 3.692, "c": 8.709, "beta": 128.47}, "sites": [["La", "2a", 0, 0, 0], ["Ni", "4i", 0.0394, 0, 0.392], ["Ni", "4i", 0.2366, 0, 0.8851], ["Ni", "4i", 0.3178, 0, 0.6384], ["Ni", "4i", 0.3386, 0, 0.3703], ["P", "4i", 0.4256, 0, 0.2082]], "relaxed_in": "r²SCAN", "starting_structure": "a calculated one, made by putting other elements into a structure from the Materials Project or the Crystallography Open Database and relaxing it with the learned potential PET-OMat"}, "ground_state": {"method": "r²SCAN", "program": "dft", "energy_above_hull_meV_per_atom": 30, "magnetic_order": "none"}, "notes_on_the_results": {"notes": ["The plasma frequency is 3.63 eV at 9° from the normal to the bc plane, 3.06 along b and 2.49 at 9° from c, with a root mean square of 3.09. On their own k-mesh, these sums have 0.60 states per eV and atom at the Fermi level.", "The resistivity times λ is 11.8 × 10⁻¹⁶ Ω m² at 8° from the normal to the bc plane, 15.2 along b and 21.0 at 8° from c, with a harmonic mean of 15.2."]}, "run_times": {"this_property": ["r²SCAN single point with band energies, 11 runs (11 atoms, 375 k-points): from 14 s (bands at 182 k-points) to 25 s (bands at 761 k-points) on 16 vCPUs (AMD EPYC), summing to 3.8 min.", "BoltzTraP2, band interpolation and Boltzmann transport, 4 runs (11 atoms, 8 bands): from 4 s (182 irreducible k-points) to 56 s (3,042 irreducible k-points) on 4 vCPUs (AMD EPYC), summing to 74 s.", "Together these used 66 vCPU-minutes."]}}